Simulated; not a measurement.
{"formula": "SrAlBi", "space_group": "Pnma", "property": "electric field gradients and quadrupole couplings", "method": {"name": "r²SCAN+rVV10", "program": "dft", "known_error": "In our tests on 74 crystals, 83 quadrupole couplings of various elements lay typically 10% from the measured ones, and within 25% four times in five, though small ones can be far off."}, "notes": ["The gradients are for atoms at rest. Vzz is the tensor's principal value of largest size. A coupling is the size of eQVzz/h, for the isotope's tabulated quadrupole moment Q (Stone, IAEA, INDC(NDS)-0833, 2021, and for Bi arXiv:2503.19488). The gradients are calculated with harder PAW data than usual, which can change the gradients at elements other than Bi by about a tenth.", "Spin–orbit coupling is left out, which can move the gradients at and beside Bi. In our tests it moved some heavy elements' by next to nothing, and Bi's in Bi₂Se₃ by over half."], "caution": "Some of these results are doubtful; see the notes after them.", "structure": {"cell": {"a": 8.229, "b": 4.892, "c": 9.462}, "sites": [["Sr", "4c", 0.1231, 0.25, 0.1758], ["Al", "4c", 0.4949, 0.25, 0.9371], ["Bi", "4c", 0.1622, 0.25, 0.8276]], "relaxed_in": "r²SCAN+rVV10", "starting_structure": "a guess, made by putting other elements into a known structure and scaling its cell"}, "values": {"sites": {"Sr": {"Vzz_1e21_V_per_m2": 3.54, "asymmetry": 0.22, "isotope": "87Sr", "quadrupole_coupling_size_MHz": 26.1, "highest_NQR_line_MHz": 4.34}, "Al": {"Vzz_1e21_V_per_m2": 2.82, "asymmetry": 0.97, "isotope": "27Al", "quadrupole_coupling_size_MHz": 10.0, "highest_NQR_line_MHz": 2.66}, "Bi": {"Vzz_1e21_V_per_m2": 55.6, "asymmetry": 0.45, "Vzz_axis": "at 16° to its shortest bond (to Al)", "isotope": "209Bi", "quadrupole_coupling_size_MHz": 567, "highest_NQR_line_MHz": 92.9}}}, "ground_state": {"method": "r²SCAN+rVV10", "program": "dft", "energy_above_hull_meV_per_atom": 111, "magnetic_order": "none"}, "notes_on_the_results": {"notes": ["By Löwdin's projections, Bi's p orbital along the axis of Vzz holds 1.04 electrons, and the two across it 1.35 each on average. These counts move charge from anions to cations, so they compare only between sites with like neighbours, and to about 0.03 electron. In our tests such counts followed large changes of a gradient, but not always those of about 10%.", "At Sr and Al, a coarser mesh of k-points may change the gradient by up to a quarter, or by 0.04 × 10²¹ V/m² where it is small.", "Where the asymmetry is near 1, Vzz's sign and axis say little.", "The remaining notes are on the crystal's structure and ground state.", "The ground state's bands, in r²SCAN+rVV10, touch or overlap only slightly, and that functional can close a real gap."]}, "run_times": {"this_property": ["r²SCAN+rVV10 single point with electric field gradients, 2 runs (12 atoms, 800 eV cutoff): 27 s (240 k-points) and 48 s (500 k-points) on 16 vCPUs.", "r²SCAN+rVV10 single point (12 atoms, 240 k-points): 13 s on 16 vCPUs (AMD EPYC).", "Together these used 23 vCPU-minutes."]}}